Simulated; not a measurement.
{"formula": "La2Pt4GeAs3", "space_group": "P-4m2", "property": "optical response and colour of a metal", "method": {"name": "r²SCAN", "program": "dft", "known_error": "In our tests on 21 metals, its reflectance near 633 nm missed the measured one by 4 percentage points in the median, but by 19 to 28 in copper, TiN and AuAl₂, and in an earlier test by 38 in VN."}, "notes": ["The spectrum is that of independent particles, without local fields or spin–orbit coupling. The free electrons' damping isn't calculated, but taken as 0.1 eV. The transitions between bands are smeared by 0.1 eV, and their lifetimes, which would smooth peaks and dips, are left out.", "A reflectance is a flat surface's at normal incidence, and the colour is that of its mirror reflection in daylight. They and ε are means over polarisations. The film is free-standing and has that mean ε, and the sunlight is AM1.5G. The sphere is far smaller than the wavelength, and a value for a range is a mean over photon energy.", "r²SCAN misplaces the f levels of La, so the transitions from or to them are unreliable.", "The lowest plasmon is taken as the first energy at which ε₁ rises through zero with an ε₂ under 2, or under 5 if that zero is sharp. The strongest peak of energy loss can lie far higher. Over 8 eV ε₁ often grazes zero, so the plasmon can be many eV wide, and another zero could have counted. Its energy hasn't been tested against measurement."], "values": {"unscreened_plasma_energy_of_free_electrons_eV": 3.93, "least_unscreened_plasma_energy_over_polarisations_eV": 2.94, "polarisation_of_plasmon_and_onset": "across c", "lowest_plasmon_eV": 13.62, "interband_onset_eV": null, "reflectance_percent": {"450 nm": 45, "550 nm": 47, "633 nm": 45, "650 nm": 45}, "permittivity_at_633_nm": {"ε1": 5.0, "ε2": 16}, "interband_ε2": {"0.5 eV": 41, "0.75 eV": 33, "1 eV": 24, "1.25 eV": 19, "1.5 eV": 14, "2 eV": 16, "3 eV": 12, "5 eV": 8.3}, "colour_CIELAB": {"L*": 74, "a*": -1, "b*": 2, "C*": 2}, "sunlight_absorbed_by_an_opaque_piece_percent": 48, "daylight_through_a_10_nm_film_percent": 28, "width_of_hyperbolic_range_eV": 0.0, "absorption_of_a_small_sphere_in_water_um2_per_um3": {"400 to 700 nm": 16, "700 to 1350 nm": 7.8}, "mean_interband_ε2_from_800_to_2500_nm": 25}, "structure": {"cell": {"a": 4.438, "c": 9.991}, "sites": [["La", "2g", 0, 0.5, 0.2475], ["Pt", "1a", 0, 0, 0], ["Pt", "1b", 0.5, 0.5, 0], ["Pt", "2g", 0, 0.5, 0.62], ["Ge", "1c", 0.5, 0.5, 0.5], ["As", "1d", 0, 0, 0.5], ["As", "2g", 0, 0.5, 0.8683]], "relaxed_in": "r²SCAN", "starting_structure": "a calculated one from the Alexandria database"}, "ground_state": {"method": "r²SCAN", "program": "dft", "energy_above_hull_meV_per_atom": 64, "magnetic_order": "none"}, "notes_on_the_results": {"notes": ["The free electrons' plasma energy is 3.93 eV (4.3 across c and 2.9 along c). The plasmon is given for light polarised across c, where the crystal conducts best. That polarisation's ε₁ first rises through zero at 1.52 eV, but with an ε₂ of 14 that is too damped to count as a plasmon. The lowest zero that is sharp, or has little loss, is the plasmon at 13.62 eV.", "For light polarised across c, the ε₂ of the transitions between bands is already over 1 at 0.3 eV, the lowest energy that is looked at, so no onset is given. A clear window, in which it stays under 1 just above the plasmon, is looked for only where the plasmon lies under 5 eV.", "At 633 nm, depending on the polarisation, it reflects 44% across c and 48% along c, a contrast of 4 points.", "The absorption of a small sphere of it in water has no strong, clear peak between 0.5 and 5 eV, but rises to 50 μm² per μm³ by 5 eV. The sphere's plasmon needs ε₁ near −3.5 and a small ε₂.", "From 6.76 eV to 7.00 eV, ε₁ is negative for one polarisation and positive for another, and that is the widest of several such stretches. But to count as hyperbolic it has to be larger in size than ε₂ in both, and no such range is 0.05 eV wide. Within that stretch it comes nearest at 6.82 eV, where ε is 0.27 + 8.5i across c and −0.24 + 8.0i along c."]}, "run_times": {"this_property": ["r²SCAN single point with independent-particle optics (10 atoms, 294 k-points, 147-point k-mesh for the optics, 179 bands, k·p interpolation between the k-points): 99 s on 4 vCPUs (AMD EPYC)."]}}